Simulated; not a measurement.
{"formula": "Y3Ni7Pd2", "space_group": "R-3m", "property": "plasma frequency and Fermi velocity", "method": {"name": "r²SCAN", "program": "The DFT code and BoltzTraP2 26.3.1", "known_error": "In our tests on 28 metals, its plasma frequencies missed the measured ones by 13% in the median and were mostly too high, most of all in the magnets Fe and FeSn, at 1.7 and 2.6 times the measured."}, "notes": ["BoltzTraP2 interpolated the bands from 826 irreducible k-points. The sums over the Fermi surface are at 300 K, without spin–orbit coupling. The plasma frequency is Drude's, unscreened. All electrons are taken to have one mean free path λ, which isn't calculated. Correlations that make electrons heavier are left out.", "These are the figures of the magnetic order that is given, and can change much with that order."], "caution": "The crystal's structure or ground state is in some doubt; see the notes after the results.", "values": {"plasma_frequency_eV": 2.93, "rms_fermi_velocity_1e5_m_per_s": 2.47, "resistivity_times_mean_free_path_1e-16_ohm_m2": 15.4, "lowest_plasma_frequency_eV": 2.45, "highest_plasma_frequency_eV": 3.15, "resistivity_times_mean_free_path_along_best_axis_1e-16_ohm_m2": 13.5, "resistivity_times_mean_free_path_along_worst_axis_1e-16_ohm_m2": 21.6, "spin_polarisation_of_current_percent": 4}, "structure": {"cell": {"a": 5, "c": 24.905}, "sites": [["Y", "3a", 0, 0, 0], ["Y", "6c", 0, 0, 0.1393], ["Ni", "3b", 0, 0, 0.5], ["Ni", "18h", 0.1658, 0.8342, 0.2467], ["Pd", "6c", 0, 0, 0.3331]], "relaxed_in": "r²SCAN", "starting_structure": "a calculated one from the Alexandria database"}, "ground_state": {"method": "r²SCAN", "program": "dft", "energy_above_hull_meV_per_atom": 57, "magnetic_order": "ferromagnetic", "kind_of_order_is_decided_in_this_method": false}, "notes_on_the_results": {"notes": ["The plasma frequency is 3.15 eV in the ab plane and 2.45 along c, with a root mean square of 2.93.", "The resistivity times λ is 13.5 × 10⁻¹⁶ Ω m² in the ab plane and 21.6 along c, with a harmonic mean of 15.4.", "The mean plasma frequency is 2.12 eV for the majority spin and 2.03 eV for the minority spin, which add in squares. In these sums the two spins have 0.27 and 0.54 states per eV and atom, with root-mean-square velocities of 3.09 and 2.10 × 10⁵ m/s. With one relaxation time, the current's spin polarisation is 4%, in favour of the majority spin.", "The remaining notes are on the crystal's structure and ground state.", "The magnetic order is undecided, since the lowest states are too close to rank with confidence. DFT often gives a metal weak moments that the real one lacks, so this one's may not be real."]}, "run_times": {"this_property": ["r²SCAN single point with band energies, 9 runs (12 atoms, 512 k-points, spin-polarised): from 25 s (bands at 132 k-points) to 2.2 min (bands at 320 k-points) on 16 vCPUs, summing to 8.7 min.", "BoltzTraP2, band interpolation and Boltzmann transport, 4 runs (12 atoms): from 5 s (16 bands, 58 irreducible k-points) to 13 s (18 bands, 826 irreducible k-points) on 4 vCPUs (AMD EPYC), summing to 32 s.", "Together these used 2.4 vCPU-hours."]}}